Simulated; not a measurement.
{"formula": "TaNbCr4", "space_group": "F-43m", "property": "optical response and colour of a metal", "method": {"name": "r²SCAN", "program": "dft", "known_error": "In our tests on 21 metals, its reflectance near 633 nm missed the measured one by 4 percentage points in the median, but by 19 to 28 in copper, TiN and AuAl₂, and in an earlier test by 38 in VN."}, "notes": ["The spectrum is that of independent particles, without local fields or spin–orbit coupling. The free electrons' damping isn't calculated, but taken as 0.1 eV. The transitions between bands are smeared by 0.1 eV, and their lifetimes, which would smooth peaks and dips, are left out.", "A reflectance is a flat surface's at normal incidence, and the colour is that of its mirror reflection in daylight. They and ε are means over polarisations. The film is free-standing and has that mean ε, and the sunlight is AM1.5G. The sphere is far smaller than the wavelength, and a value for a range is a mean over photon energy.", "The lowest plasmon is taken as the first energy at which ε₁ rises through zero with an ε₂ under 2, or under 5 if that zero is sharp. The strongest peak of energy loss can lie far higher. Over 8 eV ε₁ often grazes zero, so the plasmon can be many eV wide, and another zero could have counted. Its energy hasn't been tested against measurement.", "The remaining notes are on the crystal's structure and ground state.", "r²SCAN puts the magnetic metals Cr, Fe and Co too low in energy beside many of their compounds, so one that has been made can seem unstable, most of all where that element is among its competing phases."], "structure": {"cell": {"a": 6.903}, "sites": [["Ta", "4a", 0, 0, 0], ["Nb", "4c", 0.25, 0.25, 0.25], ["Cr", "16e", 0.625, 0.625, 0.625]], "relaxed_in": "r²SCAN", "starting_structure": "a calculated one from the Open Quantum Materials Database"}, "values": {"unscreened_plasma_energy_of_free_electrons_eV": 4.11, "lowest_plasmon_eV": 10.47, "interband_onset_eV": null, "reflectance_percent": {"450 nm": 65, "550 nm": 65, "633 nm": 65, "650 nm": 64}, "permittivity_at_633_nm": {"ε1": 11, "ε2": 49}, "interband_ε2": {"0.5 eV": 54, "0.75 eV": 31, "1 eV": 25, "1.25 eV": 32, "1.5 eV": 36, "2 eV": 48, "3 eV": 20, "5 eV": 15}, "colour_CIELAB": {"L*": 85, "a*": -2, "b*": 1, "C*": 2}, "sunlight_absorbed_by_an_opaque_piece_percent": 38, "daylight_through_a_10_nm_film_percent": 8, "absorption_of_a_small_sphere_in_water_um2_per_um3": {"400 to 700 nm": 8.0, "700 to 1350 nm": 2.5}, "mean_interband_ε2_from_800_to_2500_nm": 33}, "ground_state": {"method": "r²SCAN", "program": "dft", "energy_above_hull_meV_per_atom": 106, "magnetic_order": "none"}, "notes_on_the_results": {"notes": ["The mean ε₁ first rises through zero at 0.75 eV, but with an ε₂ of 34 that is too damped to count as a plasmon. The lowest zero that is sharp, or has little loss, is the plasmon at 10.47 eV.", "Up to 8 eV, the mean ε₂ of the transitions between bands has a local peak of 50 at 1.9 eV. It is already over 1 at 0.3 eV, the lowest energy that is looked at, so no onset is given. A clear window, in which it stays under 1 just above the plasmon, is looked for only where the plasmon lies under 5 eV.", "Between 0.5 and 5 eV, a small sphere of it in water absorbs with its most prominent peak at 4.88 eV, where its cross-section for each volume is 39 μm² per μm³ and ε is −5.4 + 13i. The sphere's plasmon needs ε₁ near −3.5 and a small ε₂."]}, "run_times": {"this_property": ["r²SCAN single point with independent-particle optics (6 atoms, 9×9×9 k-mesh, 57 empty bands): 3.7 min on 4 vCPUs (AMD EPYC)."]}}